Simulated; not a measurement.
{"series": "Ions by the loss of Me from MHMe2, in the gas", "what_changes": "the central atom, M", "about": "These values are gathered from the members' own records, and the series may have further members that aren't given here. A pair of members is compared in the methods that have both. The methods disagree on it if two put it in opposite orders, each by more than any stated margin, and it's otherwise too close to tell if one is within that margin. Signs are counted likewise. A percentage is null where the mean size is within the margin. Agreement between methods doesn't show that they're right.", "quantities": [{"quantity": "the threshold at 0 K of dissociative attachment, with the electron on what is lost, in eV", "methods_and_checks": ["A threshold is the least energy that an electron has to bring for the parts at rest, with no barrier or resonance calculated, and a negative one means that the step gives out energy. Single points in PySCF, in a triple-zeta basis with diffuse functions (quadruple zeta for CCSD(T)), on ωB97X-D3(BJ) structures, with a shared spin–orbit shift and, unless the value is vertical, zero-point energy. A member may never have been made. Each ion has the lowest form that any start reached. Other isomers weren't searched for, and may lie lower. Thresholds of attachment aren't checked against measurements."], "members": [{"member": "e⁻ + BHMe2 → BHMe + CH3⁻", "ωB97M-V": 4.47, "PBE0-D3(BJ)": 4.43, "r²SCAN-D4": 4.27, "B2GP-PLYP-D3(BJ)": 4.41, "CCSD(T)": 4.37}, {"member": "e⁻ + AlHMe2 → AlHMe + CH3⁻", "ωB97M-V": 3.57, "PBE0-D3(BJ)": 3.45, "r²SCAN-D4": 3.38, "B2GP-PLYP-D3(BJ)": 3.5, "CCSD(T)": 3.47}, {"member": "e⁻ + GaHMe2 → GaHMe + CH3⁻", "ωB97M-V": 3.18, "PBE0-D3(BJ)": 3.21, "r²SCAN-D4": 3.11, "B2GP-PLYP-D3(BJ)": 3.24, "CCSD(T)": 3.2}, {"member": "e⁻ + InHMe2 → InHMe + CH3⁻", "ωB97M-V": 2.7, "PBE0-D3(BJ)": 2.7, "r²SCAN-D4": 2.58, "B2GP-PLYP-D3(BJ)": 2.71, "CCSD(T)": 2.68}, {"member": "e⁻ + SiHMe2 → SiHMe + CH3⁻", "ωB97M-V": 2.58, "PBE0-D3(BJ)": 2.96, "r²SCAN-D4": 3.0, "B2GP-PLYP-D3(BJ)": 2.8, "CCSD(T)": 2.64}, {"member": "e⁻ + GeHMe2 → GeHMe + CH3⁻", "ωB97M-V": 2.02, "PBE0-D3(BJ)": 2.26, "r²SCAN-D4": 2.26, "B2GP-PLYP-D3(BJ)": 2.17, "CCSD(T)": 2.06}, {"member": "e⁻ + SnHMe2 → SnHMe + CH3⁻", "ωB97M-V": 1.67, "PBE0-D3(BJ)": 1.82, "r²SCAN-D4": 1.8, "B2GP-PLYP-D3(BJ)": 1.69, "CCSD(T)": 1.63}, {"member": "e⁻ + PHMe2 → PHMe + CH3⁻", "ωB97M-V": 3.06, "PBE0-D3(BJ)": 3.07, "r²SCAN-D4": 2.92, "B2GP-PLYP-D3(BJ)": 3.02, "CCSD(T)": 2.99}, {"member": "e⁻ + AsHMe2 → AsHMe + CH3⁻", "ωB97M-V": 2.64, "PBE0-D3(BJ)": 2.73, "r²SCAN-D4": 2.61, "B2GP-PLYP-D3(BJ)": 2.68, "CCSD(T)": 2.63}, {"member": "e⁻ + SbHMe2 → SbHMe + CH3⁻", "ωB97M-V": 2.4, "PBE0-D3(BJ)": 2.49, "r²SCAN-D4": 2.37, "B2GP-PLYP-D3(BJ)": 2.44, "CCSD(T)": 2.37}], "agreement": {"margin": 0.05, "all methods": {"on_each_member's_sign": {"agree": 10, "disagree": 0}, "on_each_pair's_order": {"agree": 41, "disagree": 3, "too_close_to_tell": 1}}, "PBE0-D3(BJ) against ωB97M-V": {"on_each_member's_sign": {"agree": 10, "disagree": 0}, "on_each_pair's_order": {"agree": 42, "disagree": 2, "too_close_to_tell": 1}, "mean_difference": 0.083, "mean_absolute_difference_as_percent_of_the_mean_size": 4.1, "mean_absolute_difference_in_changes_between_members_as_percent_of_their_mean_size": 18.1}, "r²SCAN-D4 against ωB97M-V": {"on_each_member's_sign": {"agree": 10, "disagree": 0}, "on_each_pair's_order": {"agree": 41, "disagree": 3, "too_close_to_tell": 1}, "mean_difference": 0.001, "mean_absolute_difference_as_percent_of_the_mean_size": 5.5, "mean_absolute_difference_in_changes_between_members_as_percent_of_their_mean_size": 24.7}, "B2GP-PLYP-D3(BJ) against ωB97M-V": {"on_each_member's_sign": {"agree": 10, "disagree": 0}, "on_each_pair's_order": {"agree": 42, "disagree": 2, "too_close_to_tell": 1}, "mean_difference": 0.037, "mean_absolute_difference_as_percent_of_the_mean_size": 2.5, "mean_absolute_difference_in_changes_between_members_as_percent_of_their_mean_size": 11.3}, "CCSD(T) against ωB97M-V": {"on_each_member's_sign": {"agree": 10, "disagree": 0}, "on_each_pair's_order": {"agree": 42, "disagree": 0, "too_close_to_tell": 3}, "mean_difference": -0.025, "mean_absolute_difference_as_percent_of_the_mean_size": 1.7, "mean_absolute_difference_in_changes_between_members_as_percent_of_their_mean_size": 7.2}}}, {"quantity": "the threshold at 0 K of dissociative ionisation, in eV", "methods_and_checks": ["A threshold is the least energy that an electron has to bring for the parts at rest, with no barrier or resonance calculated, and a negative one means that the step gives out energy. Single points in PySCF, in a triple-zeta basis with diffuse functions (quadruple zeta for CCSD(T)), on ωB97X-D3(BJ) structures, with a shared spin–orbit shift and, unless the value is vertical, zero-point energy. A member may never have been made. Each ion has the lowest form that any start reached. Other isomers weren't searched for, and may lie lower. The check that follows covers only the members that are marked as within it. On 16 measured thresholds of dissociative ionisation (of halomethanes, three hydrides and three carbonyls), ωB97M-V is off by a mean of 0.25 eV (2.1%), which passes the limit of 3% that was set beforehand, as do its trends."], "members": [{"member": "e⁻ + BHMe2 → BHMe⁺ + CH3 + 2 e⁻", "ωB97M-V": 11.37, "PBE0-D3(BJ)": 11.43, "r²SCAN-D4": 11.27, "B2GP-PLYP-D3(BJ)": 11.31, "CCSD(T)": 11.4}, {"member": "e⁻ + AlHMe2 → AlHMe⁺ + CH3 + 2 e⁻", "ωB97M-V": 10.07, "PBE0-D3(BJ)": 10.05, "r²SCAN-D4": 9.99, "B2GP-PLYP-D3(BJ)": 10.0, "CCSD(T)": 10.12}, {"member": "e⁻ + GaHMe2 → GaHMe⁺ + CH3 + 2 e⁻", "ωB97M-V": 9.62, "PBE0-D3(BJ)": 9.57, "r²SCAN-D4": 9.52, "B2GP-PLYP-D3(BJ)": 9.56, "CCSD(T)": 9.69}, {"member": "e⁻ + InHMe2 → InHMe⁺ + CH3 + 2 e⁻", "ωB97M-V": 8.96, "PBE0-D3(BJ)": 8.85, "r²SCAN-D4": 8.76, "B2GP-PLYP-D3(BJ)": 8.85, "CCSD(T)": 8.97}, {"member": "e⁻ + SiHMe2 → SiHMe⁺ + CH3 + 2 e⁻", "ωB97M-V": 10.94, "PBE0-D3(BJ)": 11.05, "r²SCAN-D4": 10.95, "B2GP-PLYP-D3(BJ)": 10.93, "CCSD(T)": 11.08}, {"member": "e⁻ + GeHMe2 → GeHMe⁺ (rearranged) + CH3 + 2 e⁻", "note": "GeHMe⁺ has 1 stretched or broken Ge–H bond (2.23 Å) and 1 new C–H contact at a bonding distance (1.11 Å). So this value isn't comparable with an intact ion's.", "ωB97M-V": 10.21, "PBE0-D3(BJ)": 10.36, "r²SCAN-D4": 10.41, "B2GP-PLYP-D3(BJ)": 10.3, "CCSD(T)": 10.43}, {"member": "e⁻ + SnHMe2 → SnHMe⁺ (rearranged) + CH3 + 2 e⁻", "note": "SnHMe⁺ has 1 stretched or broken Sn–H bond (2.51 Å) and 1 new C–H contact at a bonding distance (1.10 Å). So this value isn't comparable with an intact ion's.", "ωB97M-V": 8.85, "PBE0-D3(BJ)": 8.9, "r²SCAN-D4": 8.88, "B2GP-PLYP-D3(BJ)": 8.74, "CCSD(T)": 8.9}, {"member": "e⁻ + PHMe2 → PHMe⁺ + CH3 + 2 e⁻", "ωB97M-V": 11.66, "PBE0-D3(BJ)": 11.79, "r²SCAN-D4": 11.68, "B2GP-PLYP-D3(BJ)": 11.67, "CCSD(T)": 11.75}, {"member": "e⁻ + AsHMe2 → AsHMe⁺ + CH3 + 2 e⁻", "ωB97M-V": 11.13, "PBE0-D3(BJ)": 11.21, "r²SCAN-D4": 11.16, "B2GP-PLYP-D3(BJ)": 11.12, "CCSD(T)": 11.18}, {"member": "e⁻ + SbHMe2 → SbHMe⁺ + CH3 + 2 e⁻", "ωB97M-V": 10.45, "PBE0-D3(BJ)": 10.47, "r²SCAN-D4": 10.41, "B2GP-PLYP-D3(BJ)": 10.38, "CCSD(T)": 10.41}], "agreement": {"margin": 0.05, "all methods": {"on_each_member's_sign": {"agree": 10, "disagree": 0}, "on_each_pair's_order": {"agree": 43, "disagree": 1, "too_close_to_tell": 1}}, "PBE0-D3(BJ) against ωB97M-V": {"on_each_member's_sign": {"agree": 10, "disagree": 0}, "on_each_pair's_order": {"agree": 44, "disagree": 0, "too_close_to_tell": 1}, "mean_difference": 0.042, "mean_absolute_difference_as_percent_of_the_mean_size": 0.8, "mean_absolute_difference_in_changes_between_members_as_percent_of_their_mean_size": 8.4}, "r²SCAN-D4 against ωB97M-V": {"on_each_member's_sign": {"agree": 10, "disagree": 0}, "on_each_pair's_order": {"agree": 43, "disagree": 1, "too_close_to_tell": 1}, "mean_difference": -0.023, "mean_absolute_difference_as_percent_of_the_mean_size": 0.8, "mean_absolute_difference_in_changes_between_members_as_percent_of_their_mean_size": 10.5}, "B2GP-PLYP-D3(BJ) against ωB97M-V": {"on_each_member's_sign": {"agree": 10, "disagree": 0}, "on_each_pair's_order": {"agree": 45, "disagree": 0}, "mean_difference": -0.04, "mean_absolute_difference_as_percent_of_the_mean_size": 0.6, "mean_absolute_difference_in_changes_between_members_as_percent_of_their_mean_size": 5.9}, "CCSD(T) against ωB97M-V": {"on_each_member's_sign": {"agree": 10, "disagree": 0}, "on_each_pair's_order": {"agree": 44, "disagree": 0, "too_close_to_tell": 1}, "mean_difference": 0.067, "mean_absolute_difference_as_percent_of_the_mean_size": 0.7, "mean_absolute_difference_in_changes_between_members_as_percent_of_their_mean_size": 6.9}}}, {"quantity": "the threshold at 0 K of dissociative attachment, with the electron on what remains, in eV", "methods_and_checks": ["A threshold is the least energy that an electron has to bring for the parts at rest, with no barrier or resonance calculated, and a negative one means that the step gives out energy. Single points in PySCF, in a triple-zeta basis with diffuse functions (quadruple zeta for CCSD(T)), on ωB97X-D3(BJ) structures, with a shared spin–orbit shift and, unless the value is vertical, zero-point energy. A member may never have been made. Each ion has the lowest form that any start reached. Other isomers weren't searched for, and may lie lower. Thresholds of attachment aren't checked against measurements."], "members": [{"member": "e⁻ + BHMe2 → BHMe⁻ + CH3", "ωB97M-V": 4.48, "PBE0-D3(BJ)": 4.49, "r²SCAN-D4": 4.32, "B2GP-PLYP-D3(BJ)": 4.48, "CCSD(T)": 4.34}, {"member": "e⁻ + AlHMe2 → AlHMe⁻ + CH3", "ωB97M-V": 2.65, "PBE0-D3(BJ)": 2.55, "r²SCAN-D4": 2.47, "B2GP-PLYP-D3(BJ)": 2.64, "CCSD(T)": 2.53}, {"member": "e⁻ + GaHMe2 → GaHMe⁻ + CH3", "ωB97M-V": 2.2, "PBE0-D3(BJ)": 2.18, "r²SCAN-D4": 2.04, "B2GP-PLYP-D3(BJ)": 2.23, "CCSD(T)": 2.19}, {"member": "e⁻ + InHMe2 → InHMe⁻ + CH3", "ωB97M-V": 1.49, "PBE0-D3(BJ)": 1.42, "r²SCAN-D4": 1.24, "B2GP-PLYP-D3(BJ)": 1.42, "CCSD(T)": 1.4}, {"member": "e⁻ + SiHMe2 → SiHMe⁻ + CH3", "ωB97M-V": 2.04, "PBE0-D3(BJ)": 2.05, "r²SCAN-D4": 1.91, "B2GP-PLYP-D3(BJ)": 2.08, "CCSD(T)": 1.99}, {"member": "e⁻ + GeHMe2 → GeHMe⁻ + CH3", "ωB97M-V": 1.37, "PBE0-D3(BJ)": 1.36, "r²SCAN-D4": 1.18, "B2GP-PLYP-D3(BJ)": 1.39, "CCSD(T)": 1.35}, {"member": "e⁻ + SnHMe2 → SnHMe⁻ + CH3", "ωB97M-V": 0.81, "PBE0-D3(BJ)": 0.76, "r²SCAN-D4": 0.57, "B2GP-PLYP-D3(BJ)": 0.75, "CCSD(T)": 0.73}, {"member": "e⁻ + PHMe2 → PHMe⁻ + CH3", "ωB97M-V": 2.25, "PBE0-D3(BJ)": 2.24, "r²SCAN-D4": 2.05, "B2GP-PLYP-D3(BJ)": 2.21, "CCSD(T)": 2.17}, {"member": "e⁻ + AsHMe2 → AsHMe⁻ + CH3", "ωB97M-V": 1.82, "PBE0-D3(BJ)": 1.83, "r²SCAN-D4": 1.65, "B2GP-PLYP-D3(BJ)": 1.8, "CCSD(T)": 1.75}, {"member": "e⁻ + SbHMe2 → SbHMe⁻ + CH3", "ωB97M-V": 1.39, "PBE0-D3(BJ)": 1.39, "r²SCAN-D4": 1.24, "B2GP-PLYP-D3(BJ)": 1.39, "CCSD(T)": 1.33}], "agreement": {"margin": 0.05, "all methods": {"on_each_member's_sign": {"agree": 10, "disagree": 0}, "on_each_pair's_order": {"agree": 41, "disagree": 0, "too_close_to_tell": 4}}, "PBE0-D3(BJ) against ωB97M-V": {"on_each_member's_sign": {"agree": 10, "disagree": 0}, "on_each_pair's_order": {"agree": 42, "disagree": 0, "too_close_to_tell": 3}, "mean_difference": -0.023, "mean_absolute_difference_as_percent_of_the_mean_size": 1.4, "mean_absolute_difference_in_changes_between_members_as_percent_of_their_mean_size": 3.9}, "r²SCAN-D4 against ωB97M-V": {"on_each_member's_sign": {"agree": 10, "disagree": 0}, "on_each_pair's_order": {"agree": 42, "disagree": 0, "too_close_to_tell": 3}, "mean_difference": -0.183, "mean_absolute_difference_as_percent_of_the_mean_size": 8.9, "mean_absolute_difference_in_changes_between_members_as_percent_of_their_mean_size": 4.1}, "B2GP-PLYP-D3(BJ) against ωB97M-V": {"on_each_member's_sign": {"agree": 10, "disagree": 0}, "on_each_pair's_order": {"agree": 41, "disagree": 0, "too_close_to_tell": 4}, "mean_difference": -0.011, "mean_absolute_difference_as_percent_of_the_mean_size": 1.4, "mean_absolute_difference_in_changes_between_members_as_percent_of_their_mean_size": 4.1}, "CCSD(T) against ωB97M-V": {"on_each_member's_sign": {"agree": 10, "disagree": 0}, "on_each_pair's_order": {"agree": 42, "disagree": 0, "too_close_to_tell": 3}, "mean_difference": -0.072, "mean_absolute_difference_as_percent_of_the_mean_size": 3.5, "mean_absolute_difference_in_changes_between_members_as_percent_of_their_mean_size": 4.4}}}]}